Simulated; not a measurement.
{"material": "amorphous SiO₂/largely crystalline HfO₂ with an oxide layer of 50% Ce and 50% Po", "family": "dipole layers between amorphous silica and largely crystalline hafnia", "design": {"dopant": "Ce", "codopant": "Po", "share": 50}, "added_cations_1e14_per_cm2": {"Ce": 3.63, "Po": 3.63}, "method": "Learned potentials made this structure. NEP89 quenched the two films, and PET-MAD relaxed them, and then, with every mass set to 25 u, melted the middle of the stack at 5000 K, held it at 3200 K for 4.5 ps, cooled it to 1400 K in 9 ps and then to 100 K, and relaxed it. r²SCAN at 500 eV (PAW, Γ point, dipole correction) then relaxed it for up to 12 steps, towards 0.12 eV/Å. Atoms tagged 0 stayed where the potentials put them, and those tagged 2 moved as one body. The undoped stacks' and crystalline oxides' values were calculated beforehand in the DFT code, with the same PAW files. A threshold shift is the vacuum step of a blank, which is the same stack with a layer of HfO₂, less this stack's.", "check_against_measurements": "This method missed its check: for six elements, differences between mean shifts were 0.32 V off, where 0.25 was allowed and predicting no change gives 0.44. That supports a large change's direction, and not its size. The other quantities are unchecked. No measured shift was compared for Ce. No measured shift was compared for Po.", "limits": "There is no silicon channel, gate metal or fixed charge, and the layer was put at the interface by hand. The potentials have no explicit long-range electrostatics. PET-MAD's energies favour large dipoles more than r²SCAN's do, so it probably exaggerates differences between layers. The slab's free faces can set its gap. The melt's height is fixed by an assumed volume for each oxide, which the added thickness mostly repeats.", "note": "This is one small glass. Its step scatters from glass to glass by 0.6 to 1.2 V, depending on the layer, so only the mean of many is a prediction. A state's shares are as the DFT code divides it among the atoms, and another division would give other shares.", "zero_of_the_shifts": "The blank only adds HfO₂ to HfO₂, which should shift nothing, yet its vacuum step lies 0.26 ± 0.05 V from that of the stack with no layer, for an unknown cause. So the zero of these shifts is unsure by about that much, and those from the blank were mostly more negative than the measured ones.", "threshold_shift_of_all_cells_V": {"mean": -0.741, "standard_error": 0.06, "cells": 122, "mean_from_the_stack_with_no_layer": -0.474}, "r2SCAN": {"vacuum_step_hafnia_less_silica_eV": -0.201, "slab_gap_eV": 0.728, "highest_filled_state_shares": {"O": 0.95, "Si": 0.0, "Hf": 0.04, "Ce": 0.0, "Po": 0.0}, "lowest_empty_state_shares": {"O": 0.04, "Si": 0.0, "Hf": 0.0, "Ce": 0.96, "Po": 0.0}, "threshold_shift_V": -1.065, "largest_force_left_eV_per_angstrom": 0.115, "dopants": {"Ce": {"effective_coordination_number": 5.2, "oxygen_bond_angstrom": 2.265, "share_of_its_oxygens_on_Si": 0.55, "share_of_its_oxygens_on_Hf": 0.45}, "Po": {"effective_coordination_number": 3.96, "oxygen_bond_angstrom": 2.079, "share_of_its_oxygens_on_Si": 0.4, "share_of_its_oxygens_on_Hf": 0.53}}, "Si_O_Si_bridges": 39, "oxygens_on_one_Si": 18, "O_O_bonds": 0}, "structure_from_the_learned_potentials": {"cell_angstrom": [10.5, 10.5, 30.0], "elements": "O O Si O O O O O O Si Si O Si Si Si O O O Si O O O Si O O O Si Si O O Si O O O Si O Si O O Si O O O O O Si O Si O Si Si O O Si Si Si O O O O O Si O O O O Si Si O O O O Hf O O Hf Hf O O Hf O O O Hf O O O O O O O O O Hf O O O Hf Hf O O Hf O Hf O O Hf O Hf O Hf O O O Hf O Hf Hf O O O O O Hf Hf O Hf Hf Hf Hf O O O O O O Hf O O O O Hf O O Ce O Po Ce O Ce O O O O O O O Ce Po O O O Po O Po O O O", "tags": "011110111000001011111011111000010110111000100010011000110110111011010101211221211111222112112222112221111222212121111222221121121111112211222222111111111111111111111111", "positions_angstrom": [[4.499, 5.243, 8.247], [2.308, 2.65, 9.442], [9.71, 4.967, 12.591], [6.381, 2.006, 12.434], [6.004, 4.387, 13.555], [5.368, 9.921, 8.077], [9.854, 8.881, 12.769], [8.408, 7.336, 10.791], [8.64, 4.957, 11.366], [0.792, 3.009, 8.898], [7.914, 2.068, 6.623], [8.447, 5.785, 8.757], [2.76, 0.124, 5.883], [0.438, 2.083, 6.113], [7.889, 5.914, 10.283], [2.792, 8.955, 5.47], [8.574, 6.604, 16.417], [7.844, 9.596, 11.538], [1.859, 6.034, 13.442], [6.278, 5.57, 10.272], [10.33, 4.547, 16.159], [0.823, 3.657, 5.728], [0.256, 10.234, 12.958], [6.145, 1.041, 10.058], [10.438, 0.912, 11.853], [9.036, 5.455, 13.966], [3.094, 2.848, 10.825], [3.788, 9.513, 8.271], [1.086, 4.467, 8.179], [6.609, 2.054, 5.618], [2.963, 7.455, 6.3], [6.091, 7.608, 12.272], [4.731, 3.863, 5.993], [3.926, 1.799, 16.734], [4.664, 5.435, 9.844], [4.02, 1.155, 5.465], [6.136, 8.531, 15.373], [0.033, 8.743, 10.35], [5.389, 10.099, 12.219], [8.201, 5.135, 7.3], [9.337, 1.757, 5.87], [6.716, 5.608, 6.731], [1.854, 2.902, 11.894], [8.079, 3.522, 7.328], [2.84, 0.066, 7.502], [6.01, 0.874, 8.493], [7.026, 9.134, 14.139], [5.057, 2.26, 6.151], [9.622, 5.495, 6.53], [0.302, 2.465, 11.674], [8.956, 5.298, 15.611], [3.342, 8.028, 7.778], [1.396, 0.926, 5.423], [5.08, 5.308, 6.718], [5.474, 1.068, 11.528], [6.644, 9.102, 12.537], [7.493, 1.018, 7.814], [1.772, 9.746, 12.66], [5.515, 7.063, 14.959], [1.676, 6.366, 6.317], [6.697, 8.326, 16.899], [9.778, 0.571, 15.827], [10.306, 2.903, 10.155], [4.261, 6.503, 5.92], [3.388, 9.551, 9.838], [1.221, 6.473, 14.84], [0.707, 5.04, 6.667], [9.19, 8.662, 11.272], [0.707, 1.94, 7.695], [4.125, 4.117, 10.689], [5.08, 1.998, 7.764], [7.662, 4.292, 15.794], [9.082, 4.704, 23.038], [2.068, 7.256, 19.797], [4.06, 5.234, 18.647], [3.83, 2.118, 24.144], [7.33, 2.118, 24.146], [0.563, 2.166, 19.692], [5.579, 6.067, 24.519], [0.252, 0.37, 20.28], [5.514, 10.175, 20.931], [3.59, 9.949, 18.87], [7.17, 5.934, 18.81], [7.187, 6.968, 20.503], [0.326, 8.841, 22.762], [9.083, 3.262, 24.568], [3.83, 8.84, 22.759], [8.59, 3.278, 18.272], [3.021, 4.914, 13.546], [3.834, 6.118, 22.56], [6.051, 3.478, 18.053], [9.276, 7.308, 20.043], [7.324, 8.839, 22.761], [9.074, 9.953, 23.045], [7.328, 6.12, 22.56], [9.075, 0.818, 24.518], [8.337, 1.39, 15.753], [0.36, 6.032, 20.344], [5.578, 9.956, 23.048], [7.334, 3.59, 22.752], [2.079, 3.26, 24.562], [0.099, 2.992, 18.004], [3.856, 6.644, 10.51], [5.356, 8.946, 18.451], [2.094, 4.985, 20.976], [0.33, 6.121, 22.559], [5.582, 4.706, 23.037], [5.578, 0.822, 24.524], [0.327, 7.363, 24.148], [0.487, 9.578, 18.817], [3.828, 7.364, 24.148], [7.257, 8.751, 19.427], [9.074, 8.508, 24.573], [5.205, 7.582, 20.123], [7.349, 0.304, 20.2], [0.634, 7.404, 17.419], [7.374, 4.019, 19.8], [0.328, 2.117, 24.142], [2.078, 6.064, 24.515], [3.832, 3.588, 22.75], [2.078, 0.818, 24.515], [0.326, 0.87, 22.559], [9.423, 9.571, 16.299], [3.731, 6.13, 20.353], [7.324, 7.364, 24.149], [0.377, 5.048, 18.635], [3.919, 3.281, 18.106], [2.078, 9.952, 23.043], [2.173, 8.656, 18.12], [7.286, 1.818, 17.502], [4.97, 9.633, 15.698], [6.065, 0.423, 18.356], [2.06, 10.301, 20.976], [8.603, 0.66, 18.619], [3.836, 0.87, 22.561], [2.078, 8.507, 24.571], [3.818, 0.64, 20.465], [2.066, 9.582, 16.31], [7.325, 0.87, 22.562], [0.33, 3.59, 22.748], [5.575, 8.511, 24.577], [2.082, 4.704, 23.037], [9.078, 6.066, 24.517], [5.581, 3.264, 24.563], [5.908, 5.664, 16.94], [2.009, 3.519, 17.378], [4.011, 2.599, 14.936], [4.886, 6.017, 12.91], [9.995, 3.362, 12.757], [2.141, 8.292, 10.918], [6.931, 2.209, 20.252], [2.745, 7.279, 12.823], [8.976, 4.818, 20.861], [3.249, 0.837, 14.155], [3.971, 1.606, 11.325], [9.063, 10.118, 21.014], [5.81, 5.06, 20.887], [9.093, 8.328, 17.898], [7.386, 2.908, 14.024], [0.628, 5.75, 12.343], [6.01, 2.108, 15.3], [0.204, 1.471, 16.757], [1.538, 5.63, 16.807], [3.743, 2.434, 19.834], [3.16, 9.418, 14.677], [10.48, 0.446, 14.363], [4.426, 4.482, 16.164], [3.969, 7.721, 17.6]]}, "structure_after_r2SCAN": {"cell_angstrom": [10.5, 10.5, 30.0], "elements": "O O Si O O O O O O Si Si O Si Si Si O O O Si O O O Si O O O Si Si O O Si O O O Si O Si O O Si O O O O O Si O Si O Si Si O O Si Si Si O O O O O Si O O O O Si Si O O O O Hf O O Hf Hf O O Hf O O O Hf O O O O O O O O O Hf O O O Hf Hf O O Hf O Hf O O Hf O Hf O Hf O O O Hf O Hf Hf O O O O O Hf Hf O Hf Hf Hf Hf O O O O O O Hf O O O O Hf O O Ce O Po Ce O Ce O O O O O O O Ce Po O O O Po O Po O O O", "tags": "011110111000001011111011111000010110111000100010011000110110111011010101211221211111222112112222112221111222212121111222221121121111112211222222111111111111111111111111", "positions_angstrom": [[4.499, 5.243, 8.247], [2.289, 2.635, 9.478], [9.574, 5.106, 12.612], [6.508, 2.013, 12.431], [5.736, 4.448, 13.499], [5.368, 9.921, 8.077], [9.723, 9.009, 12.737], [8.355, 7.438, 10.714], [8.514, 5.067, 11.385], [0.792, 3.009, 8.898], [7.914, 2.068, 6.623], [8.447, 5.785, 8.757], [2.76, 0.124, 5.883], [0.438, 2.083, 6.113], [7.821, 6.002, 10.251], [2.792, 8.955, 5.47], [8.416, 6.876, 16.377], [7.712, 9.68, 11.499], [1.692, 6.216, 13.466], [6.21, 5.694, 10.236], [10.11, 4.774, 16.168], [0.823, 3.657, 5.728], [0.104, 10.381, 12.931], [6.066, 1.084, 10.056], [10.292, 1.068, 11.845], [8.857, 5.59, 13.965], [3.044, 2.947, 10.865], [3.788, 9.513, 8.271], [1.086, 4.467, 8.179], [6.609, 2.054, 5.618], [2.963, 7.455, 6.3], [6.001, 7.702, 12.252], [4.731, 3.863, 5.993], [3.77, 2.005, 16.768], [4.6, 5.54, 9.834], [4.02, 1.155, 5.465], [5.956, 8.72, 15.35], [-0.084, 8.933, 10.321], [5.29, 10.206, 12.242], [8.201, 5.135, 7.3], [9.337, 1.757, 5.87], [6.716, 5.608, 6.731], [1.774, 3.012, 11.898], [8.079, 3.522, 7.328], [2.84, 0.066, 7.502], [6.01, 0.874, 8.493], [6.936, 9.228, 14.133], [5.057, 2.26, 6.151], [9.622, 5.495, 6.53], [0.214, 2.607, 11.675], [8.732, 5.524, 15.628], [3.342, 8.028, 7.778], [1.396, 0.926, 5.423], [5.08, 5.308, 6.718], [5.472, 1.173, 11.559], [6.538, 9.194, 12.538], [7.493, 1.018, 7.814], [1.614, 9.884, 12.584], [5.312, 7.255, 14.945], [1.676, 6.366, 6.317], [6.477, 8.562, 16.893], [9.627, 0.8, 15.812], [10.269, 3.008, 10.132], [4.261, 6.503, 5.92], [3.346, 9.606, 9.826], [1.099, 6.698, 14.861], [0.707, 5.04, 6.667], [9.073, 8.783, 11.237], [0.707, 1.94, 7.695], [4.016, 4.256, 10.7], [5.08, 1.998, 7.764], [7.412, 4.556, 15.793], [8.914, 4.933, 23.065], [1.915, 7.459, 19.818], [3.855, 5.444, 18.659], [3.663, 2.346, 24.17], [7.163, 2.347, 24.172], [0.354, 2.394, 19.695], [5.412, 6.295, 24.545], [0.102, 0.605, 20.333], [5.357, 10.388, 20.937], [3.435, 10.136, 18.929], [6.981, 6.161, 18.818], [7.052, 7.178, 20.542], [0.159, 9.069, 22.789], [8.916, 3.49, 24.594], [3.662, 9.068, 22.786], [8.392, 3.496, 18.259], [2.824, 5.071, 13.567], [3.667, 6.347, 22.586], [5.841, 3.695, 18.054], [9.127, 7.535, 20.058], [7.157, 9.067, 22.787], [8.907, 10.181, 23.072], [7.161, 6.348, 22.586], [8.908, 1.047, 24.544], [8.188, 1.635, 15.743], [0.205, 6.251, 20.38], [5.41, 10.185, 23.075], [7.167, 3.818, 22.778], [1.912, 3.488, 24.588], [-0.096, 3.212, 18.007], [3.77, 6.758, 10.465], [5.196, 9.155, 18.524], [1.929, 5.203, 20.992], [0.163, 6.349, 22.585], [5.415, 4.935, 23.063], [5.412, 1.05, 24.551], [0.16, 7.592, 24.175], [0.326, 9.811, 18.856], [3.661, 7.593, 24.175], [7.107, 8.968, 19.457], [8.907, 8.736, 24.599], [5.052, 7.776, 20.154], [7.192, 0.527, 20.223], [0.48, 7.621, 17.459], [7.199, 4.24, 19.802], [0.161, 2.345, 24.168], [1.911, 6.293, 24.541], [3.665, 3.817, 22.776], [1.911, 1.046, 24.542], [0.159, 1.098, 22.585], [9.26, 9.819, 16.32], [3.583, 6.323, 20.403], [7.158, 7.592, 24.176], [0.187, 5.256, 18.666], [3.712, 3.485, 18.141], [1.911, 10.18, 23.07], [2.003, 8.88, 18.182], [7.083, 2.024, 17.51], [4.808, 9.867, 15.508], [5.888, 0.619, 18.353], [1.902, 10.523, 21.001], [8.41, 0.882, 18.602], [3.669, 1.098, 22.587], [1.911, 8.736, 24.597], [3.656, 0.857, 20.51], [1.928, 9.815, 16.378], [7.158, 1.098, 22.588], [0.163, 3.818, 22.774], [5.408, 8.739, 24.604], [1.915, 4.932, 23.063], [8.911, 6.295, 24.543], [5.414, 3.492, 24.59], [5.643, 5.92, 17.008], [1.827, 3.75, 17.389], [3.827, 2.808, 14.98], [4.713, 6.173, 12.931], [9.918, 3.515, 12.76], [2.015, 8.432, 10.912], [6.741, 2.424, 20.22], [2.6, 7.426, 12.799], [8.773, 5.064, 20.87], [2.955, 1.07, 14.218], [3.99, 1.798, 11.449], [8.907, 10.351, 21.027], [5.629, 5.271, 20.896], [8.92, 8.572, 17.92], [7.211, 3.108, 14.056], [0.466, 5.933, 12.364], [5.83, 2.278, 15.274], [0.067, 1.724, 16.708], [1.314, 5.84, 16.849], [3.529, 2.639, 19.858], [2.94, 9.657, 14.716], [10.332, 0.578, 14.346], [4.206, 4.712, 16.151], [3.835, 7.934, 17.602]]}, "run_times": ["melt and quench of 2 cells with the learned potential PET-MAD, 64 runs (168 atoms): 2,161 to 6,933 s each on 4 vCPUs (AMD EPYC, Intel Xeon).", "r²SCAN relaxation, 127 runs (168 atoms): 713 to 6,654 s each on 16 vCPUs (AMD EPYC, Intel Xeon).", "HSE06 single point, 4 runs (168 atoms): 959 to 1,657 s each on 16 vCPUs (AMD EPYC, Intel Xeon).", "r²SCAN relaxation, with no result as it passed its time limit: 21,604 s on 16 vCPUs (Intel Xeon)."]}